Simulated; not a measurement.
{"formula": "Cs2Zn2S3", "space_group": "C2/m", "property": "band gap", "method": {"name": "HSE06, without phonons or spin–orbit coupling, but for the values that name the coupling", "program": "dft", "known_error": "In our tests on 150 semiconductors to which it gave 1 to 4 eV, HSE06 missed the measured gap by 0.3 eV on average, and was up to about 1 eV too narrow in ionic ones."}, "notes": ["Coordinates of k are in the reciprocal axes of the conventional cell."], "values": {"band_gap_eV": 3.04, "gap_type": "indirect, but nearly direct", "valence_top_at": "zone-boundary point k = (1, 0, −0.5)", "conduction_bottom_at": "Γ", "least_direct_gap_eV": 3.06, "least_direct_gap_at": "Γ", "band_gap_with_spin_orbit_eV": 3.04}, "structure": {"cell": {"a": 13.152, "b": 4, "c": 8.559, "beta": 123.6}, "sites": [["Cs", "4i", 0.4259, 0, 0.644], ["Zn", "4i", 0.1919, 0, 0.064], ["S", "2a", 0, 0, 0], ["S", "4i", 0.1951, 0, 0.7826]], "relaxed_in": "r²SCAN+rVV10", "starting_structure": "a calculated one from the Alexandria database"}, "ground_state": {"method": "r²SCAN+rVV10", "program": "dft", "energy_above_hull_meV_per_atom": 53, "band_gap_eV": 2.41, "magnetic_order": "none"}, "notes_on_the_results": {"notes": ["Spin–orbit coupling doesn't change the gap in r²SCAN on this structure, and so is taken not to change HSE06's."]}, "run_times": {"this_property": ["HSE06 single point with band energies (7 atoms, 54 k-points, bands at 3 k-points): 12 s on 16 vCPUs (Intel Xeon).", "r²SCAN single point, 2 runs (7 atoms): 4 s (48 k-points) and 12 s (216 k-points) on 4 vCPUs (Intel Xeon).", "r²SCAN single point with band energies, 2 runs (7 atoms, 48 k-points): 6 s (bands at 32 k-points) and 13 s (bands at 106 k-points) on 4 vCPUs (Intel Xeon).", "r²SCAN+SOC single point with band energies (7 atoms, 48 k-points, with a search for the band edges over many further k-points): 12 s on 16 vCPUs (Intel Xeon).", "Together these used 8.7 vCPU-minutes.", "Of these, the runs added for a study of the band edges with spin–orbit coupling (methods run: r²SCAN, r²SCAN+SOC) used 5.5 vCPU-minutes.", "A calculation may also rest on runs that weren't added for it."]}}